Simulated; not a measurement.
{"formula": "La2Ir3PtGa4", "space_group": "P-4m2", "property": "Mössbauer parameters", "of": {"nucleus": "193Ir"}, "method": {"name": "r²SCAN", "program": "dft", "known_error": "These runs use's own PAW data, which differ from the ground state's."}, "notes": ["Spin–orbit coupling is left out, which can move the gradients at and beside Ir and Pt. In our tests it moved some heavy elements' by next to nothing, and Bi's in Bi₂Se₃ by over half."], "structure": {"cell": {"a": 4.263, "c": 10.453}, "sites": [["La", "2g", 0, 0.5, 0.2492], ["Ir", "1a", 0, 0, 0], ["Ir", "2g", 0, 0.5, 0.6318], ["Pt", "1b", 0.5, 0.5, 0], ["Ga", "1c", 0.5, 0.5, 0.5], ["Ga", "1d", 0, 0, 0.5], ["Ga", "2g", 0, 0.5, 0.8719]], "relaxed_in": "r²SCAN", "starting_structure": "a calculated one from the Alexandria database"}, "values": {"sites": {"Ir1": {"isomer_shift_mm_per_s": -0.16, "quadrupole_splitting_mm_per_s": 1.97, "Vzz_1e21_V_per_m2": 12.8, "asymmetry": 0, "Vzz_axis": "along c"}, "Ir2": {"isomer_shift_mm_per_s": 1.09, "quadrupole_splitting_mm_per_s": -2.44, "Vzz_1e21_V_per_m2": -15.8, "asymmetry": 0.0, "Vzz_axis": "along c (towards a neighbouring Ga)"}}, "mean_isomer_shift_mm_per_s": 0.67}, "ground_state": {"method": "r²SCAN", "program": "dft", "energy_above_hull_meV_per_atom": 29, "magnetic_order": "none"}, "notes_on_the_results": {"notes": ["The parameters are for atoms at rest. Velocities are for the γ ray of 73 keV. The splitting has the sign of eQVzz, for the ground level's tabulated quadrupole moment Q of +751 mb (Stone, IAEA, INDC(NDS)-0833, 2021). A site's number counts its element's sites in the structure's order.", "By Löwdin's projections in the DFT code, Ir1's d orbitals hold 8.09 electrons, and dxy + dx²−y² − (dxz + dyz)/2 − dz² is −0.15, with z along the axis of Vzz; Ir2's d orbitals hold 8.17 electrons, and dxy + dx²−y² − (dxz + dyz)/2 − dz² is +0.02, with z along the axis of Vzz. These counts move charge from anions to cations, so they compare only between sites with like neighbours, and to about 0.03 electron. A positive imbalance makes Vzz more positive, but uneven p orbitals, which aren't counted, often outweigh it.", "The isomer shift is against Ir metal, from the density at the nucleus by a straight line that is fitted to the measured shifts of 7 sites. So few sites make the known error itself unsure, and five of them are complex ions, which we calculated in salts of our own choice."]}, "run_times": {"this_property": ["r²SCAN single point with electric field gradients (10 atoms, 2,250 k-points): 5.6 min on 4 vCPUs (Intel Xeon).", "r²SCAN single point with electric field gradients on a coarser k-mesh as a check (10 atoms, 968 k-points): 74 s on 4 vCPUs (Intel Xeon).", "r²SCAN single point (10 atoms, 486 k-points): 45 s on 4 vCPUs (AMD EPYC).", "Together these used 30 vCPU-minutes."]}}